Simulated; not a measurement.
{"formula": "GaAl4P5", "space_group": "Imm2", "property": "Seebeck coefficient against doping and temperature", "of": {"carriers": "electrons"}, "method": {"name": "Boltzmann equation at a constant relaxation time, on r²SCAN's bands with spin–orbit coupling", "program": "The DFT code and BoltzTraP2 26.3.1", "known_error": "In our only tests with gaps over 1 eV in r²SCAN, on three oxides and TiCoSb, whose gaps reach 2.2 eV, it fell short of all 14 measured coefficients, typically by a third. Our checks add no k-points between the lines that a note describes, so a value can occasionally be off by several times what they show, above all where many bands cross near an edge, as in a supercell."}, "notes": ["Each mass is that of one parabolic band with as many electrons and the same conductivity or Seebeck coefficient.", "The values without an axis are for grains of all orientations side by side.", "While one sign of carrier conducts, the coefficient depends on how the relaxation time changes with energy, and not on its length. The second set of values has scattering in proportion to the density of states, which in doped crystals missed measurements by more, nearly always falling short, and sometimes had the wrong sign.", "Doping only moves the Fermi level in the static crystal's bands, which is crude at 10²¹ per cm³. Phonon drag and polarons are left out, and whether the crystal can be so doped or so heated isn't calculated.", "The remaining notes are on the crystal's structure and ground state.", "The gap in r²SCAN is typically 20 to 30% too narrow, by our tests."], "values": {"net_doping_per_cm3": [1e+18, 1e+19, 1e+20, 1e+21], "seebeck_coefficient_microvolt_per_K": {"300 K": [-466, -272, -104, -32], "600 K": [-559, -362, -177, -63], "900 K": [-618, -421, -231, -92]}, "seebeck_coefficient_with_scattering_by_density_of_states_microvolt_per_K": {"300 K": [-418, -225, -68, -13], "600 K": [-505, -308, -127, -28], "900 K": [-558, -360, -172, -44]}, "seebeck_coefficient_by_axis_microvolt_per_K": {"a": {"300 K": [-466, -271, -106, -32], "600 K": [-561, -364, -180, -64], "900 K": [-620, -423, -233, -94]}, "b": {"300 K": [-465, -270, -100, -32], "600 K": [-554, -357, -172, -63], "900 K": [-613, -416, -227, -89]}, "c": {"300 K": [-468, -273, -106, -32], "600 K": [-561, -364, -180, -63], "900 K": [-620, -423, -233, -92]}}, "conductivity_over_relaxation_time_1e18_per_ohm_m_s": {"300 K": [0.08, 0.8, 7.5, 59], "600 K": [0.074, 0.74, 7.1, 58], "900 K": [0.069, 0.69, 6.7, 57]}, "conductivity_over_relaxation_time_by_axis_1e18_per_ohm_m_s": {"a": {"300 K": [0.08, 0.79, 7.5, 60], "600 K": [0.074, 0.74, 7.1, 60], "900 K": [0.07, 0.7, 6.8, 60]}, "b": {"300 K": [0.081, 0.8, 7.5, 55], "600 K": [0.073, 0.73, 6.8, 54], "900 K": [0.067, 0.66, 6.4, 53]}, "c": {"300 K": [0.08, 0.79, 7.6, 61], "600 K": [0.075, 0.75, 7.2, 60], "900 K": [0.071, 0.7, 6.9, 60]}}, "undoped_seebeck_coefficient_microvolt_per_K": {"900 K": -248}, "undoped_seebeck_coefficient_with_scattering_by_density_of_states_microvolt_per_K": {"900 K": -774}, "undoped_seebeck_coefficient_by_axis_microvolt_per_K": {"a": {"900 K": -194}, "b": {"900 K": -294}, "c": {"900 K": -263}}, "undoped_conductivity_over_relaxation_time_1e18_per_ohm_m_s": {"900 K": 0.0001}, "undoped_conductivity_over_relaxation_time_by_axis_1e18_per_ohm_m_s": {"a": {"900 K": 0.00011}, "b": {"900 K": 9.6e-05}, "c": {"900 K": 0.0001}}, "undoped_carriers_of_each_sign_per_cm3": {"900 K": 920000000000000.0}, "fermi_level_above_the_conduction_band_bottom_eV": {"300 K": [-0.07, -0.01, 0.09, 0.37], "600 K": [-0.21, -0.08, 0.06, 0.36], "900 K": [-0.36, -0.18, 0.02, 0.35]}, "conductivity_mass_in_electron_masses": {"300 K": [0.35, 0.35, 0.37, 0.48], "600 K": [0.38, 0.38, 0.4, 0.48], "900 K": [0.41, 0.41, 0.42, 0.49]}, "seebeck_mass_in_electron_masses": {"300 K": [0.81, 0.81, 0.81, 1.1], "600 K": [0.83, 0.83, 0.85, 1.1], "900 K": [0.88, 0.88, 0.9, 1.1]}, "highest_power_factor_over_relaxation_time_1e10_W_per_m_K2_s": {"300 K": 8.6, "600 K": 24, "900 K": 48}, "doping_at_that_power_factor_per_cm3": {"300 K": 6e+19, "600 K": 2e+20, "900 K": 9e+20}, "seebeck_coefficient_at_that_power_factor_microvolt_per_K": {"300 K": -140, "600 K": -121, "900 K": -95}, "with_a_coefficient_of_at_least_100_microvolt_per_K": {"highest_power_factor_over_relaxation_time_1e10_W_per_m_K2_s": {"900 K": 48}, "doping_at_that_power_factor_per_cm3": {"900 K": 8e+20}, "seebeck_coefficient_at_that_power_factor_microvolt_per_K": {"900 K": -100}}, "gap_of_these_bands_eV": 1.89}, "structure": {"cell": {"a": 3.873, "b": 19.354, "c": 5.471}, "sites": [["Ga", "2a", 0, 0, 0], ["Al", "4d", 0, 0.1998, 0.0002], ["Al", "4d", 0, 0.4002, 0], ["P", "2b", 0, 0.5, 0.7497], ["P", "4d", 0, 0.0999, 0.7497], ["P", "4d", 0, 0.3, 0.7502]], "relaxed_in": "r²SCAN", "starting_structure": "a guess, made by putting other elements into another crystal's structure, and relaxing or resizing it with learned potentials"}, "ground_state": {"method": "r²SCAN", "program": "dft", "energy_above_hull_meV_per_atom": 2, "magnetic_order": "none"}, "notes_on_the_results": {"notes": ["The bands have a gap of 1.89 eV, against a gap of 1.91 eV without spin–orbit coupling.", "Within 0.3 eV of their bottom, the conduction bands have minima at the zone-boundary point k = (0, 1, 0) (one valley) and at the zone-boundary point k = (0.5, 0.5, 0) (2 valleys). Here k is in the reciprocal axes of the conventional cell. Valleys with a barrier of under 15 meV between them count as one. Where two bands cross, the interpolation can make the crossing look like a valley.", "The sums count the calculated bands' states within 1.2 eV of the band edges, with BoltzTraP2's limit on the Fermi function's argument (fd._FD_XMAX) set to 60. For the second set, our script finds the mean squared velocity at each energy in bins of 0.005 meV, on up to eight randomly shifted k-meshes.", "BoltzTraP2 interpolated the bands from 845 k-points that symmetry leaves distinct, and misses further points near the edges by about 1 meV. The crystal's lattice planes lie up to 9.7 Å apart, so each k-point near a band edge was put on a line of 16 across the zone, at right angles to those planes. As a check, the sums were repeated with lines of half as many, and with a Fourier series that is smoother from one line to the next, each time with other random shifts. That changes the given tables of Seebeck coefficients and conductivities by 3% or less, with a coefficient's size taken as at least 86 μV/K and at most 500.", "The undoped values hang on the gap, and the coefficient above all on the assumption that electrons and holes have the same relaxation time. At 900 K they hold only for a perfect crystal, since a real one's defects can outnumber so few carriers. At 300 and 600 K so few carriers cross the gap that they aren't given.", "The highest power factor is sought among the dopings of 10¹⁷ to 10²¹ per cm³ that give the coefficient the carriers' own sign, and leave the Fermi level within 0.5 eV of the gap. At 900 K its coefficient is under 100 μV/K in size, so the carriers' own conduction of heat would leave a poor thermoelectric."]}, "run_times": {"this_property": ["r²SCAN+SOC single point with band energies, 5 runs (10 atoms, 48 k-points): from 14 s (bands at 48 k-points) to 2.5 min (bands at 209 k-points) on 16 vCPUs, summing to 5.3 min.", "r²SCAN+SOC single point with band energies (10 atoms, 48 k-points, bands at 5 k-points): 12 s on 4 vCPUs (AMD EPYC).", "BoltzTraP2, band interpolation and Boltzmann transport, 3 runs (10 atoms, 20 bands): from 85 s to 2.1 min (both of those: 845 irreducible k-points) on 4 vCPUs (Intel Xeon), summing to 5.2 min.", "BoltzTraP2, band interpolation and search for valleys (10 atoms, 20 bands, 434 irreducible k-points): 28 s on 4 vCPUs (Intel Xeon).", "Together these used 1.8 vCPU-hours."]}}